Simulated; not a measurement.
{"formula": "CaAu2Si", "space_group": "Cmcm", "property": "electric field gradients and quadrupole couplings", "method": {"name": "r²SCAN", "program": "dft", "known_error": "These runs use's own PAW data, which differ from the ground state's."}, "notes": ["The gradients are for atoms at rest. Vzz is the tensor's principal value of largest size. A coupling is the size of eQVzz/h, for the isotope's tabulated quadrupole moment Q (Stone, IAEA, INDC(NDS)-0833, 2021).", "Spin–orbit coupling is left out, which can move the gradients at and beside Au. In our tests it moved some heavy elements' by next to nothing, and Bi's in Bi₂Se₃ by over half."], "caution": "Some of these results are doubtful; see the notes after them.", "values": {"sites": {"Ca": {"Vzz_1e21_V_per_m2": -1.31, "asymmetry": 0.6, "isotope": "43Ca", "quadrupole_coupling_size_MHz": 1.29, "highest_NQR_line_MHz": 0.266}, "Au": {"Vzz_1e21_V_per_m2": -17.2, "asymmetry": 0.09, "Vzz_axis": "along c", "isotope": "197Au", "quadrupole_coupling_size_MHz": 227, "highest_NQR_line_MHz": 114}, "Si": {"Vzz_1e21_V_per_m2": 1.51, "asymmetry": 0.34}}}, "structure": {"cell": {"a": 4.194, "b": 10.375, "c": 7.105}, "sites": [["Ca", "4c", 0, 0.0541, 0.25], ["Au", "8f", 0, 0.356, 0.051], ["Si", "4c", 0, 0.7681, 0.25]], "relaxed_in": "r²SCAN", "starting_structure": "a calculated one from the Alexandria database"}, "ground_state": {"method": "r²SCAN", "program": "dft", "energy_above_hull_meV_per_atom": 52, "magnetic_order": "none"}, "notes_on_the_results": {"notes": ["Among the atoms of Au, Vzz lies along 2 different directions.", "By Löwdin's projections in the DFT code, Au's d orbitals hold 9.61 electrons, and dxy + dx²−y² − (dxz + dyz)/2 − dz² is +0.08, with z along the axis of Vzz. These counts move charge from anions to cations, so they compare only between sites with like neighbours, and to about 0.03 electron. A positive imbalance makes Vzz more positive, but uneven p orbitals, which aren't counted, often outweigh it.", "The gradient at Au is less sure than the known error says. Those of linear gold(I) were 11 to 38% too small, and those of square-planar gold(III) up to 1.9 mm/s off, most of all where the measured one is near zero.", "At Ca and Si, a coarser mesh of k-points may change the gradient by up to a quarter, or by 0.04 × 10²¹ V/m² where it is small.", "The remaining notes are on the crystal's structure and ground state.", "Another structure of this formula, one from Alexandria in space group Cmcm too but with its atoms arranged differently, lies 13 meV per atom below the crystal."]}, "run_times": {"this_property": ["r²SCAN single point with electric field gradients (8 atoms, 2,700 k-points): 2.5 min on 4 vCPUs (Intel Xeon).", "r²SCAN single point with electric field gradients on a coarser k-mesh as a check (8 atoms, 1,344 k-points): 2.1 min on 4 vCPUs (Intel Xeon).", "r²SCAN single point (8 atoms, 576 k-points): 43 s on 4 vCPUs (Intel Xeon).", "Together these used 21 vCPU-minutes."]}}